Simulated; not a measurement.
{"formula": "Pt4Ag", "space_group": "Immm", "property": "magnetic ground state among collinear orders", "method": {"name": "r²SCAN", "program": "dft", "known_error": "On metals with no moment on V to Ni or in an f shell in our tests, it told rightly whether a magnet has a net moment or is an antiferromagnet in 4 of 7, gave moments to 7 of 18 that have no magnetic order, and made weak magnets' moments several times too large. Its competing phases and elements may have used any of our builds. Put on one zero, their energies agreed within 0.13 meV per atom in nine of ten, but about one magnetic run in fifty ended in another state."}, "notes": ["The moments are spins alone, and a site's is that within a sphere whose radius is about 0.4 of its atom's shortest bond.", "A label such as Pt1 counts that element's sites, in the structure's order."], "caution": "Some of these results are doubtful; see the notes after them.", "values": {"magnetic_order": "ferromagnetic", "kind_of_order_is_decided_in_this_method": false, "net_moment_μB_per_formula_unit": 1.0, "magnetisation_T": 0.15, "site_moments_μB": {"Pt1": 0.32, "Pt2": 0.19}, "spin_polarisation_at_fermi_level_percent": -17, "list_of_orders": [{"order": "parallel spins", "energy_meV_per_magnetic_atom": 0}, {"order": "no moments", "energy_meV_per_magnetic_atom": 0.5}]}, "structure": {"cell": {"a": 2.778, "b": 4.009, "c": 14.003}, "sites": [["Pt", "4i", 0, 0, 0.2016], ["Pt", "4i", 0, 0, 0.3987], ["Ag", "2a", 0, 0, 0]], "relaxed_in": "r²SCAN", "starting_structure": "a calculated one from the Alexandria database"}, "ground_state": {"method": "r²SCAN", "program": "dft", "energy_above_hull_meV_per_atom": 52}, "notes_on_the_results": {"notes": ["By their coarse meshes of k-points, the list's energies can be several meV off.", "The polarisation is averaged over about 0.1 eV, and is negative since it favours the minority spin.", "Another structure of this formula, one from the Materials Project in space group R-3m, lies 28 meV per atom below the crystal.", "The magnetic order is undecided, since the lowest states are too close to rank with confidence. One of them has no moments, and the values are for another. DFT often gives a metal weak moments that the real one lacks, so this one's may not be real.", "This is the lowest state found from 24 collinear starts. The list's distances and energies, per Pt, are from rougher runs with fewer k-points, on the structure relaxed from parallel spins. With the two compared states relaxed and with the full k-points, the best other state lies 1.2 meV per Pt higher.", "Its bands and formation energy have no values with spin–orbit coupling, since the further runs for that didn't find the crystal's magnetic state again.", "The ground state leaves out spin–orbit coupling, which is strong on Pt, and can change or remove the moments, and with them the order and any gap."]}}